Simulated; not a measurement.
{"property": "capture of carriers at a defect's level", "host": "rutile TiO₂", "formula": "TiO2", "space_group": "P4_2/mnm", "defect": "Ni on a site of Ti", "symbol": "Ni_Ti", "level": "(+2/+1)", "series": ["Capture at the levels of Ni_Ti in rutile TiO₂", "Capture at the (+2/+1) level of Ni_Ti in rutile TiO₂, alone and with a neighbouring defect", "Capture at the (+2/+1) level of defects on a site of Ti in rutile TiO₂", "Capture at the (+2/+1) level of Ni on a cation's site, in several hosts"], "method": "Every value is calculated by DFT, and not measured, in our plane-wave PAW DFT code. Each is under its method's name: the screened hybrid HSE06; DD-r²SCAN, which is r²SCAN with a share of 1/ε∞ = 0.143 of unscreened exact exchange; the middle-range hybrid HISS; or plain r²SCAN, whose gap is too narrow. The cell has 144 sites, on r²SCAN's lattice, with one mean-value k-point and smooth cutoffs centred on 510 eV (HSE06 and HISS) and 540 eV (DD-r²SCAN and r²SCAN). Each charge's start came from a search of many sites, shapes and spins in r²SCAN and HSE06. HSE06 relaxed those starts. To find two states that a downhill path joins, one charge's structure is then given the other charge and relaxed. Each method relaxed both states at those spins, and followed each along the line through the minima, with closed shells kept unpolarised. Lower electronic states were searched for at both minima's structures, and not at the other points. The points take a looser SCF tolerance than the default, which moved a test's energy by under 0.2 meV. Where the carrier leaves its orbital on the defect, the difference of the two curves is extended as a straight line. Levels have Kumagai and Oba's correction (Phys. Rev. B 89, 195205), and count from that method's own band edges. The ions beyond the cell are added, as a second vibration that a point charge displaces, to the relaxation energies, Huang–Rhys factors, light, barriers and cross-sections. Cross-sections follow Alkauskas, Yan and Van de Walle (Phys. Rev. B 90, 075202), on each method's anharmonic curves. All take HSE06's electron–phonon coupling with the bands within 26 meV of the edge, uncorrected for the cell's charge, and a point charge's Sommerfeld factor at HSE06's harmonic mean mass. That analysis is by our own code. There is no spin–orbit coupling, dispersion term, vibrational entropy or narrowing of the gap by vibrations.", "lab_check": {"result": "This kind missed most of the marks that were set before it was compared with measurements. Only its levels passed. The figures are HSE06's, mostly for Si, Ge and GaN, and no gate oxide or silicon nitride was checked.", "levels": "Passed in HSE06 and DD-r²SCAN, and missed in the other two. 55 of 57 were found, and missed by 0.13 eV on average (10% of the gap), and by up to 0.67. DD-r²SCAN's missed by 0.13, HISS's by 0.18 and r²SCAN's by 0.28. Differences within a host missed by 0.14 eV, which is 90% of their mean size, though those over 0.2 eV had the right sign in 93% of pairs. The only three in oxides (Ga₂O₃ and ZnO) were all about 0.4 eV too shallow (34 to 71% of their depth). HSE06's gaps of GaN and AlN are 8% too narrow, and the other hybrids' 5 to 16% too wide. Oxides' gaps may be further off.", "relaxation_energies": "Missed. 20 were too large by 0.17 eV on average (53% of the measured mean), as an offset and not a factor, and the other hybrids' were larger still. In GaN about 0.07 eV of that comes from how the measured ones are defined. Changes within a host were good to 28%, and those over 0.1 eV had the right sign in 96% of pairs. Ten phonon energies were 37% too low, largely as they leave out the ions beyond the cell.", "light": "Missed. All 16 energies were too low, by 0.45 eV on average (17%; DD-r²SCAN's missed by 12% and HISS's by 11%) and by up to 1.3 in ZnO, though changes over 0.2 eV within a host all had the right sign. Ten widths in GaN were within 11% on average, but their order was unreliable.", "cross_sections": "Missed badly. 30 of 44 got a value. The 16 that release under three times their relaxation energy were off by a median factor of 10, and by up to 10⁵. The other 14 were off by a median factor of about 6,000, and by up to 10¹⁰ or more, nearly all too low, as were all 7 at attractive centres.", "barriers": "Missed. The cross-sections' own had a value for only 11, which missed by 0.02 eV on average, or as much as their size. Of the 16 classical barriers on the curves, 8 were under 0.1 eV, and the rest were 0.12 to 2.3 eV. So a high barrier or a small cross-section here doesn't show that the real capture is slow."}, "known_error": "A random sample, of 69 levels of 25 defects, was repeated in HSE06 in a cell about twice as large, at one k-point. In gaps over 2 eV the levels moved by 0.3% of the gap on average, the relaxation energies by 1.5% of their mean and the barriers by 5% of theirs. In narrower gaps those were 1.3%, 7% and 27%, the last mostly in a few cases. Cross-sections typically moved under twofold, but at worst by over 10⁵ (in Ge). By the later, fuller set of those repeats, about one in nine distances between the minima, and one in seven Huang–Rhys factors, moved by 10% or more. Searching 26 crossings in all coordinates changed their barriers by about 20% of their mean, and lowered 5 by over 0.1 eV. In a small cell, VASP's HSE06 repeated 172 sums of the two relaxation energies to 0.3% of their mean in the wider gaps, and to 0.5% in the narrower. In one more it ended in another electronic state, and was 55% higher. A barrier that rests on an extended curve is rough. Searching 47 defects again, with three times the random moves, found a state that was over 0.1 eV lower at 5 of their 154 stable charges (3%), all in oxides.", "definitions": "Q is the mass-weighted distance along the straight line from the higher charge's minimum (x = 0) to the lower's (x = 1). A charge's relaxation energy is its energy at the other's structure above its own minimum. Its phonon energy is from the cell's curvature along Q about that minimum, and its Huang–Rhys factor counts the phonons in its relaxation. A barrier on the curves is the least classical energy at which the two states meet, with the carrier at its band's edge. Tunnelling or a crossing off the line can make a real activation energy far lower, and a repulsive centre's field adds to it. Marcus's is (released − λ)²/4λ, for the mean relaxation energy λ, where the two are within twofold. A capture is inverted if it releases more than the final charge's relaxation energy. Light's energies are vertical ones, between the level and that band's edge. They're given where they lie in the gap and both charges keep the carrier on the defect, and don't show that it glows. A width is at half height, for a Gaussian. It takes one vibration along the line for all those in the cell, and so is narrower than they would give wherever soft and stiff ones both take part. A cross-section is for direct capture by many phonons alone, into one final structure, and is the coefficient over √(3kT/m), with the density-of-states mass. It leaves out capture through excited or hydrogen-like states, other vibrations, Auger capture and light, so a real one can be far larger. The carrier is taken to be in its band, though many oxides trap holes by themselves. A host's atom between the sites, with an empty site beside it, has sometimes just swung aside by about 1 Å, with its bonds whole. A small v is a vacancy.", "notes_with_values_in_HSE06_unless_they_name_another_method": ["This host has a very soft polar vibration, so its values depend more than most on the cell and the lattice.", "In this host HSE06 traps a hole with no defect, about 0.23 eV from its band's edge, and an electron about 0.21 eV from its own. So a defect binds one only by as much as its level is deeper than that.", "Some of these results are doubtful; see the notes after them."], "band_gap_eV": {"HSE06": 3.42, "DD-r²SCAN": 3.47, "HISS": 4.16, "r²SCAN": 2.22}, "level_above_valence_band_eV": {"HSE06": 0.39, "DD-r²SCAN": 0.46, "HISS": 0.93}, "distance_between_the_minima_u½Å": {"HSE06": 3.35, "DD-r²SCAN": 3.1, "HISS": 2.91}, "longest_move_of_an_atom_Å": {"HSE06": 0.21, "DD-r²SCAN": 0.2, "HISS": 0.22}, "part_of_each_relaxation_energy_from_ions_beyond_the_cell_eV": 0.26, "states": [{"charge": 2, "net_spin_μB": 2, "structure_in_HSE06": "One Ni lies on a 6-fold site of Ti, with 6 O at 1.85 to 1.87 Å.", "relaxation_is_a_rough_one_from_an_extended_curve_in": "HSE06 and DD-r²SCAN", "relaxation_energy_eV": {"HSE06": 1.06, "DD-r²SCAN": 1.03, "HISS": 1.3}, "phonon_energy_meV": {"HSE06": 27, "DD-r²SCAN": 28, "HISS": 33}, "Huang_Rhys_factor": {"HSE06": 33.0, "DD-r²SCAN": 30.0, "HISS": 34.0}}, {"charge": 1, "net_spin_μB": 1, "structure_in_HSE06": "One Ni lies on a 6-fold site of Ti, with 6 O at 1.85 to 1.89 Å.", "relaxation_energy_eV": {"HSE06": 1.07, "DD-r²SCAN": 1.06, "HISS": 1.18}, "phonon_energy_meV": {"HSE06": 28, "DD-r²SCAN": 30, "HISS": 34}, "Huang_Rhys_factor": {"HSE06": 32.0, "DD-r²SCAN": 30.0, "HISS": 30.0}}], "electron_capture": {"reaction": "Ni_Ti(+2) + e⁻ → Ni_Ti(+1)", "centre": "attractive", "energy_released_eV": {"HSE06": 3.03, "DD-r²SCAN": 3.01, "HISS": 3.22}, "barrier_rests_on_an_extended_curve_in": "HSE06, DD-r²SCAN and HISS", "Marcus's_barrier_eV": {"HSE06": 0.9, "DD-r²SCAN": 0.92, "HISS": 0.79}, "emitted_light_eV": {"HSE06": 1.95, "DD-r²SCAN": 1.95, "HISS": 2.04}, "its_width_at_0_K_eV": {"HSE06": 0.47, "DD-r²SCAN": 0.48, "HISS": 0.51}, "doubts_on_the_cross_section": "The coupling along the line is very weak, as it is where symmetry forbids it, so other vibrations, or a band just past the edge, may carry the capture. An attractive centre often captures much faster through its hydrogen-like states.", "direct_multiphonon_cross_section_at_300_K_cm²": {"HSE06": "under 1e-24", "DD-r²SCAN": "under 1e-24", "HISS": "under 1e-24"}, "in_HSE06": {"coupling_eV_per_u½Å": 0.0015, "coupling_taken_at": "Ni_Ti(+2)", "Sommerfeld_factor_at_300_K": 1.3}}, "hole_capture": {"reaction": "Ni_Ti(+1) + h⁺ → Ni_Ti(+2)", "centre": "repulsive", "energy_released_eV": {"HSE06": 0.39, "DD-r²SCAN": 0.46, "HISS": 0.93}, "barrier_rests_on_an_extended_curve_in": "HSE06 and DD-r²SCAN", "barrier_on_the_curves_eV": {"DD-r²SCAN": 0.09, "HISS": 0.03}, "Marcus's_barrier_eV": {"HSE06": 0.11, "DD-r²SCAN": 0.08, "HISS": 0.02}, "absorbed_light_that_frees_the_carrier_eV": {"HSE06": 1.47, "DD-r²SCAN": 1.52, "HISS": 2.11}, "direct_multiphonon_cross_section_at_300_K_cm²": {"HSE06": 4e-16, "DD-r²SCAN": 1.1e-15, "HISS": 7.6e-15}, "its_range_among_the_hybrids_in_decades": 1.3, "in_HSE06": {"coupling_eV_per_u½Å": 0.034, "coupling_taken_at": "Ni_Ti(+2)", "Sommerfeld_factor_at_300_K": 0.79, "coefficient_at_300_K_cm³_per_s": 2.9e-09, "cross_section_cm²": {"150 K": 7.7e-17, "450 K": 8.5e-16}, "its_activation_energy_near_300_K_eV": 0.06}}, "agreement_between_methods": {"the_level_lies": {"in the gap's lower half": "HSE06, DD-r²SCAN and HISS"}, "the_lower_barrier_on_the_curves_is": {"the hole's": "HSE06, DD-r²SCAN and HISS"}, "the_electron's_capture_is": {"inverted": "HSE06, DD-r²SCAN and HISS"}, "the_hole's_capture_is": {"not inverted": "HSE06, DD-r²SCAN and HISS"}, "range_of_λ_among_the_hybrids_as_percent_of_its_mean": 17}, "atoms_in_HSE06": {"orbital_that_takes_the_carrier": "By Löwdin's projections at x = 0.5 and one k-point, which can make like atoms differ, it has 69% on O3 (mostly p), and 3% on the half of the atoms that is furthest from the defect.", "bonds_and_near_distances_that_change_most_Å_from_+2_to_+1": ["O3–Ti1 2.199 → 1.934", "Ti2–O3 2.223 → 2.010", "Ti3–O9 1.974 → 2.144", "O7–Ti1 1.812 → 1.973", "Ti2–O8 1.815 → 1.970", "Ti3–O7 1.999 → 1.875"], "columns": "atom | place at x = 0, in Å from the defect's middle | move to x = 1, in Å | moments at x = 0 and 1, in μB | Bader charges likewise", "nearest_atoms": ["Ni1 | 0.00 0.00 0.00 | -0.02 0.01 -0.04 | -0.01 -0.01 | 1.66 1.66", "O1 | -0.87 0.86 1.38 | -0.01 0.01 -0.02 | -0.01 -0.01 | -1.08 -1.09", "O2 | 0.86 -0.87 1.38 | 0.00 0.00 -0.02 | -0.01 0.00 | -1.08 -1.09", "O3 | -0.87 0.86 -1.40 | 0.00 0.01 -0.09 | 0.85 0.01 | -0.65 -1.10", "O4 | 0.86 -0.87 -1.40 | 0.00 0.00 -0.02 | 0.85 0.85 | -0.65 -0.64", "O5 | -1.32 -1.32 -0.08 | 0.00 -0.01 -0.01 | 0.06 0.03 | -1.08 -1.09", "O6 | 1.33 1.32 -0.04 | 0.01 0.00 -0.02 | 0.04 0.02 | -1.09 -1.10", "Ti1 | 0.00 0.00 -3.23 | -0.12 0.13 0.12 | 0.00 0.00 | 2.41 2.44", "Ti2 | -2.44 2.43 -1.55 | 0.12 -0.17 0.02 | 0.00 0.00 | 2.43 2.46", "O8 | -3.72 3.72 -1.54 | 0.03 -0.03 0.00 | 0.00 0.00 | -1.21 -1.23", "Ti3 | 2.26 -2.36 -4.53 | -0.06 0.15 0.06 | 0.00 0.00 | 2.46 2.46"]}, "curves_in_HSE06": {"columns": "x | Q in u½Å | the cell's energy in eV above its own minimum, of Ni_Ti(+2) | of Ni_Ti(+1). Brackets mark a point that the curve leaves out, as one charge's electrons are changing their state there or before it, and a dash one that wasn't obtained.", "points": ["-1.40 | -4.68 | 2.639 | –", "-1.08 | -3.61 | 1.436 | –", "-0.75 | -2.50 | 0.633 | –", "-0.40 | -1.33 | 0.165 | (1.115)", "0.00 | 0.00 | 0.000 | 0.817", "0.25 | 0.84 | 0.056 | 0.479", "0.50 | 1.68 | 0.213 | 0.226", "0.75 | 2.51 | (0.416) | 0.061", "1.00 | 3.35 | (0.379) | 0.000", "1.39 | 4.65 | (0.556) | 0.185", "1.68 | 5.63 | (1.005) | 0.644", "1.96 | 6.56 | (1.794) | 1.445", "2.22 | 7.45 | (2.985) | 2.649"]}, "host_crystal": {"primitive_cell_Å": ["0.0000 0.0000 2.9532", "4.5962 0.0000 0.0000", "0.0000 4.5962 0.0000"], "supercell_matrix": [[3, 0, 2], [-3, 2, 0], [-3, 0, 2]], "nearest_image_Å": 12.8, "means_over_directions_in_r²SCAN": {"optical_permittivity": 7.0, "static_permittivity": 562.0, "mean_longitudinal_optical_phonon_meV": 95}, "masses_of_one_band_and_valley_in_HSE06": {"electron": {"density_of_states": 0.89, "harmonic_mean": 0.84}, "hole": {"density_of_states": 2.6, "harmonic_mean": 2.6}}}, "notes_on_the_results": {"notes_with_values_in_HSE06_unless_they_name_another_method": ["The search for starts, in HSE06 or r²SCAN, met a state well under its own lowest Ni_Ti(+2), at this charge or another, in which the host had rearranged further or another defect had formed. That state wasn't taken as a start.", "In the search for starts Ni_Ti(+2) had another spin within 0.1 eV, so its spin is undecided.", "Ni_Ti(+1) is never the lowest charge (a negative U), by at least 0.00 eV: +2 and 0 are equal at 0.39 eV from the valence band's edge.", "In the search for starts Ni_Ti(+1) had another spin within 0.1 eV, so its spin is undecided.", "In r²SCAN a carrier spread over the cell on relaxing, so there are no values.", "With no defect, this host traps two holes in HSE06 as an O–O bond, and this level is little deeper than that, if at all. "]}, "run_times": ["HSE06 relaxation and search for lower electronic states in our DFT code, 3 runs (144 atoms): 51 to 65 s each on one H100.", "HSE06 in our DFT code: both charges' relaxations, the points of both curves, and the searches for lower electronic states (144 atoms): 315 s on one H100.", "HSE06 relaxation of the perfect supercell, and band edges in the primitive cell, in our DFT code (144 atoms): 18 s on one H200.", "HSE06 electron–phonon couplings with the band edges in our DFT code (144 atoms): 97 s on one H100.", "DD-r²SCAN in our DFT code: both charges' relaxations, the points of both curves, and the searches for lower electronic states (144 atoms): 328 s on one H100.", "DD-r²SCAN relaxation of the perfect supercell, and band edges in the primitive cell, in our DFT code (144 atoms): 30 s on one H200.", "HISS in our DFT code: both charges' relaxations, the points of both curves, and the searches for lower electronic states (144 atoms): 473 s on one H100.", "HISS relaxation of the perfect supercell, and band edges in the primitive cell, in our DFT code (144 atoms): 29 s on one H100.", "r²SCAN in our DFT code: both charges' relaxations, the points of both curves, and the searches for lower electronic states (144 atoms): 1,317 s on 32 vCPUs (AMD EPYC 9755).", "r²SCAN relaxation of the perfect supercell, and band edges in the primitive cell, in our DFT code (144 atoms): 14 s on 32 vCPUs (AMD EPYC)."]}